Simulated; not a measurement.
{"formula": "KMg4Sb3", "space_group": "P4/mmm", "property": "relaxed structure and formation energy", "method": {"name": "r²SCAN+rVV10", "program": "dft"}, "notes": ["A learned potential took the relaxation's first steps, and DFT finished it. No distortion of lower symmetry was looked for, except any that an order of spins or orbitals brings, so the crystal may be unstable against one.", "The values with spin–orbit coupling rest on a further run, with no atom moved. All the others leave it out.", "The hull is built from a list of measured and predicted phases of these elements, in the same method. Most of those were relaxed by a learned potential and then loosely by DFT, which in a few left the potential's cell as it was.", "A label such as Sb1 counts that element's sites, in the structure's order.", "The formation energy is relative to bcc K, hcp Mg and rhombohedral Sb.", "Our list of phases has no other structure of this formula, so none was compared.", "Without spin–orbit coupling, a narrow gap in r²SCAN+rVV10 of a compound of Sb, Te, Hg or Tl can be too wide as well as too narrow."], "structure": {"cell": {"a": 4.672, "c": 11.01}, "sites": [["K", "1a", 0, 0, 0], ["Mg", "4i", 0, 0.5, 0.334], ["Sb", "1b", 0, 0, 0.5], ["Sb", "2h", 0.5, 0.5, 0.192]], "relaxed_in": "r²SCAN+rVV10", "before_relaxation": {"source": "a calculated one from the Alexandria database", "space_group": "P4/mmm", "cell": {"a": 4.721, "c": 11.182}, "sites": [["K", "1a", 0, 0, 0], ["Mg", "4i", 0, 0.5, 0.3347], ["Sb", "1b", 0, 0, 0.5], ["Sb", "2h", 0.5, 0.5, 0.1922]]}}, "values": {"formation_energy_eV_per_atom": -0.585, "energy_above_hull_meV_per_atom": 8, "cohesive_energy_eV_per_atom": 2.66, "band_gap_eV": 0.97, "gap_is_direct": false, "least_direct_gap_eV": 1.35, "density_g_per_cm3": 3.47, "volume_Å3_per_atom": 30.05, "magnetic_order": "none", "formation_energy_with_spin_orbit_eV_per_atom": -0.584, "band_gap_with_spin_orbit_eV": 0.91, "least_direct_gap_with_spin_orbit_eV": 1.22, "dimensions_of_bonding": 3, "is_polar": false, "nearest_neighbours_Å": {"Mg–Sb": 2.81, "K–Sb": 3.92}, "neighbours": {"K": "8 Sb at 3.92 Å, 8 Mg at 4.36 Å and 4 K at 4.67 Å", "Mg": "4 Sb (2 at 2.81 and 2 at 2.97 Å) and 4 Mg at 3.30 Å", "Sb1": "8 Mg at 2.97 Å [cube]", "Sb2": "4 Mg at 2.81 Å and 4 K at 3.92 Å"}, "lowest_mixture_of_other_formulas": [{"formula": "K2Mg5Sb4", "space_group": "Cmcm", "share_of_atoms": 0.688, "formation_energy_eV_per_atom": -0.637, "structure_is_by_analogy": true}, {"formula": "Mg3Sb2", "space_group": "Ia-3", "share_of_atoms": 0.312, "formation_energy_eV_per_atom": -0.492, "structure_is_from": "the Materials Project"}], "energy_above_that_mixture_meV_per_atom": 8}, "notes_on_the_results": {"notes": ["The Mg₃Sb₂ in the mixture lies 7 meV per atom below its usual form, which is in space group P-3m1 (COD 1539534).", "The relaxed crystal is itself among the listed phases, one from Alexandria.", "No moments survive from a start with parallel spins.", "The band gap is indirect, from a point near k = (0.1, 0.1, 0) to M. The least direct gap lies at Γ. Here k is in the reciprocal axes of the conventional cell."], "on_the_method": {"known_error": "On compounds with a large volume per atom in our tests, it missed measured formation enthalpies by 0.06 eV per atom and volumes by 1.7% on average. Its competing phases and elements may have used any of our builds. Put on one zero, their energies agreed within 0.13 meV per atom in nine of ten, but about one magnetic run in fifty ended in another state."}}, "run_times": {"relaxation_and_ground_state": ["The learned potential PET-MAD, first guess at the structure, which DFT may not use (8 atoms): 15 s on 4 vCPUs (AMD EPYC).", "r²SCAN+rVV10 single point, 2 runs (8 atoms): 12 s (36 k-points, spin-polarised) and 13 s (64 k-points) on 4 vCPUs (Intel Xeon).", "r²SCAN+rVV10 relaxation (8 atoms, 36 k-points, 6 steps): 18 s on 4 vCPUs (Intel Xeon).", "r²SCAN+rVV10 relaxation (8 atoms, 192 k-points, 5 steps): 16 s on 16 vCPUs (Intel Xeon).", "r²SCAN+rVV10 single point with band energies (8 atoms, 100 k-points, bands at 79 k-points): 9 s on 16 vCPUs (Intel Xeon).", "r²SCAN+rVV10 single point with band energies (8 atoms, 100 k-points, bands at 19 k-points): 14 s on 4 vCPUs (Intel Xeon).", "r²SCAN+rVV10+SOC single point with band energies (8 atoms, 64 k-points, bands at 10 k-points): 4 s on 16 vCPUs (AMD EPYC).", "Together these used 13 vCPU-minutes."]}}